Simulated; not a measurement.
{"formula": "Mg2ZrAl", "space_group": "P4/mmm", "property": "Bader charges", "method": {"name": "r²SCAN, with Bader's analysis of the density", "program": "our DFT code", "known_error": "In our tests on over 100 crystals, our DFT code's and VASP's mean charges of an element differed by 0.01 e in the median, and by about 0.3 e at most, in perchlorates, where our DFT code's match a calculation with all the electrons."}, "notes": ["A Bader charge is not an oxidation state: in a salt it's usually smaller, and in an alloy it also counts how the atoms share the space.", "Our own script averages the atoms' charges, and gives any maximum of the density on a bond between two like atoms of a non-metal or metalloid to those atoms.", "Electrons between the atoms, as in an electride, count as an atom's unless the density has a maximum there."], "caution": "Some of these results are doubtful; see the notes after them.", "structure": {"cell": {"a": 4.2, "c": 4.523}, "sites": [["Mg", "2e", 0, 0.5, 0.5], ["Zr", "1a", 0, 0, 0], ["Al", "1c", 0.5, 0.5, 0]], "relaxed_in": "r²SCAN", "starting_structure": "a calculated one from the Alexandria database"}, "values": {"mean_charges_e": {"Mg": null, "Zr": -0.18, "Al": -2.1}, "mean_basin_volumes_Å3": {"Mg": 7.9, "Zr": 27.2, "Al": 34.2}, "electrons_outside_the_atoms_per_formula_unit": null}, "ground_state": {"method": "r²SCAN", "program": "our DFT code", "energy_above_hull_meV_per_atom": 53, "magnetic_order": "none"}, "notes_on_the_results": {"notes": ["The density has maxima away from the nuclei, whose 0.33 electrons per formula unit belong to no atom.", "Some are so faint that a small change of the density could remove them. Mg has +1.30 e with them and about +1.14 without, so its charge is not settled.", "The basins leave out 3% of the cell, where the density is under 0.001 electrons per bohr³ or belongs to no atom."]}, "run_times": {"this_property": ["Our DFT code, r²SCAN single point with Bader charges (4 atoms, 2,560 k-points): 17 s on 4 vCPUs (AMD EPYC)."]}}